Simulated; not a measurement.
{"formula": "KMgP3O9", "space_group": "P-6c2", "property": "point defect", "of": {"defect": "K on Mg's site"}, "method": {"name": "r²SCAN supercell at one k-point, searched from several starting structures in PBEsol, relaxed in VASP, given its energies by single points in our DFT code, corrected for its size, and set against HSE06's band edges", "program": "VASP 6.6.1 for the supercells' structures, with our DFT code for their energies, our DFT code for the band edges and the permittivity, and pydefect 0.10.1 for the correction", "known_error": "This sort of defect wasn't checked systematically, but donors' levels deeper than 0.1 eV were 0.4 eV from measured ones on average, and anion vacancies' 0.6 eV, and localised holes were up to 0.8 eV too deep; formation energies were 0.5 eV off for Schottky and Frenkel pairs, nearly all in halides, and a like calculation of neutral oxygen vacancies was 0.8 eV off. All those tests but the oxygen vacancies' had VASP's energies for the supercells, and not our DFT code's. The cells weren't relaxed again in our DFT code, which would usually change the energies only slightly. A capture's relaxation and emission peak are more sensitive to that."}, "notes": ["Charges from +1 to −1 were calculated, in a supercell of 84 atoms whose images lie 9.8 Å apart. There, at one mean-value k-point, away from Γ, VASP relaxed eleven defect structures with PBEsol, and then, with r²SCAN, the best at each charge that the defect held. A relaxation stops, often at its first step in the second functional, once it is predicted to gain under 4 meV more in the first or 8 meV in the second, and that gain is counted. One that runs out of steps may have up to 50 meV left. The size correction (after Kumagai and Oba) uses a static permittivity of 4.9 to 5.3 by axis.", "The remaining notes are on the crystal's structure and ground state.", "A real form can lie above another if it is made at high pressure or temperature. DFT can also misrank two forms, as r²SCAN puts rutile above anatase, and hcp Co above bcc.", "The gap in r²SCAN is typically 20 to 30% too narrow, by our tests."], "caution": "Some of these results are doubtful; see the notes after them.", "values": {"host_band_gap_eV": 7.01, "stable_charges": [0, -1], "further_charges_may_be_stable": true, "transition_levels": [{"charges": "0/-1", "above_valence_band_eV": 1.71, "below_conduction_band_eV": 5.31, "kind": "hole localised at the defect"}], "formation_energy_with_fermi_level_at_valence_band_top_eV": {"0": 2.33, "-1": 4.03}, "formation_energy_with_fermi_level_in_mid_gap_eV": 0.52, "growth_for_these_energies": {"favours_the_defect": "most", "chemical_potentials_from_elements_at_0_K_eV": {"K": -4.2, "Mg": -7.38}, "in_equilibrium_with": ["O₂ gas at 1000 K and 1 bar", "solid KPO₃ from the Materials Project", "solid K₂P₄O₁₁ from our own calculations"]}, "opposite_growth": {"chemical_potentials_from_elements_at_0_K_eV": {"K": -2.71, "Mg": -3.99}, "in_equilibrium_with": ["elemental P", "solid MgP₂O₆", "solid KMg₆(P₃O₁₀)(P₂O₇)₂ from the Materials Project"], "adds_to_formation_energy_eV": 1.91}, "unpaired_electrons": {"0": 1, "-1": 0}, "capture_of_a_carrier": {"charge_before": 0, "captures": "electron", "zero_phonon_line_eV": 5.31, "relaxation_energy_eV": 1.39, "mean_phonon_energy_meV": 88, "huang_rhys_factor": 15.8, "classical_barrier_to_nonradiative_capture_eV": 2.75, "emission_peak_if_radiative_eV": 3.92, "emission_width_at_300_K_eV": 0.85}}, "structure": {"cell": {"a": 6.623, "c": 9.822}, "sites": [["K", "2a", 0, 0, 0], ["Mg", "2c", "1/3", "2/3", 0], ["P", "6k", 0.4416, 0.049, 0.25], ["O", "6k", 0.4275, 0.2839, 0.25], ["O", "12l", 0.0741, 0.4115, 0.12]], "relaxed_in": "r²SCAN", "starting_structure": "a measured one from the Crystallography Open Database"}, "ground_state": {"method": "r²SCAN", "program": "our DFT code", "energy_above_hull_meV_per_atom": 6, "magnetic_order": "none"}, "notes_on_the_results": {"notes": ["Aligned by the mean electrostatic potential, HSE06's valence-band top lies 0.86 eV below r²SCAN's, and its conduction-band bottom 0.36 eV above r²SCAN's, whose gap is 5.80 eV with the supercell's settings. Unless it is said below, a deep level stays put while those edges move, so its depth changes by that edge's shift.", "The formation energies and levels are from single points in our DFT code with r²SCAN, at the same k-point, on the structures that VASP relaxed: the perfect cell's and the defect's at charges of +1, 0 and −1, and also as the trapped hole distorts it. The elements' energies are our DFT code's too, as the chemical potentials are. The structures, the spins, the orbitals that decide which states count and the relaxation that follows a capture are VASP's. So are r²SCAN's own gap and band edges above, and the energy by which the perfect crystal traps a carrier, which therefore compares only roughly with the energies here.", "At the level (0/−1) the hole is localised on a pair of O that were 2.55 Å apart. Its energy is taken from the orbital that it empties, in the distorted cell with that orbital filled, since r²SCAN would spread it out, and moves with the valence-band top from r²SCAN to HSE06. It isn't known whether the defect can turn positive, since no starting structure put a second hole into the first one's distortion.", "At a charge of −1, it has 6 O at 2.54 to 2.58 Å, where Mg had 6 O at 2.07 Å. At a charge of 0 the defect has the localised hole. It is shared by two O, which close from 2.55 to 2.34 Å and hold 56% and 36% of its orbital.", "At a charge of 0 the defect can capture an electron from the conduction-band bottom, which frees 5.31 eV. The atoms then move, by 2.5 amu^½ Å in mass-weighted distance, and give 1.39 eV to phonons, so the emission peaks at 3.92 eV. Of that relaxation, 0.43 eV is the correction for the cell's size, mostly for the ions' polarisation beyond it. The motion and its forces are only those within the cell. By the forces that set off that motion, the phonons' mean energy is 88 meV, and so the Huang–Rhys factor is 16. That makes the band 0.83 eV wide at half its height in the cold, and 0.85 eV at 300 K. The two states' parabolas cross 2.7 eV up, which is the classical barrier to capture without light. Any error in HSE06's gap passes into these energies. Stiff modes rule the phonons' mean energy, so the Huang–Rhys factor is a lower bound. The electron is taken from its band's edge, though by this method it first traps itself in this crystal, by 1.30 eV, which would lower the zero-phonon line by as much. In our tests in GaN, this method's emission peaks were 0.15 to 0.9 eV too low.", "By this method a hole also traps itself in the perfect crystal, by 0.82 eV, so no more than the rest of its depth binds it to the defect.", "O₂ is taken as no richer than at 1000 K and 1 bar, and all else is at 0 K. With the Fermi level less than 2.98 eV below the conduction-band bottom its energy is below zero, so it would form until it had pushed the Fermi level back. The supercell's shape and volume were held, and the strain around this K reaches its images, so the formation energies may be too high or too low.", "Only the nearest neighbours are listed, so longer bonds may be left out. HSE06 often makes so wide a gap too narrow, by a few tenths of an eV or, in the widest, by over 2 eV, so levels may lie further from one edge or both than is given, and one just inside the true gap may be missed. The edges' error also passes into the formation energies of charged states, and of those with a shallow or localised carrier.", "The remaining notes are on the crystal's structure and ground state.", "The crystal lies 6 meV per atom above another structure of this formula, one from our own calculations in space group R3."]}, "run_times": {"this_property": ["Our DFT code, r²SCAN single point (28 atoms, 48 k-points): 18 s on 4 vCPUs (AMD EPYC).", "Our DFT code, HSE06 single point with band energies (28 atoms, 18 k-points, bands at 1 k-point): 48 s on 16 vCPUs (AMD EPYC).", "Our DFT code, r²SCAN single point with band energies (28 atoms, 75 k-points, bands at 4 k-points): 18 s on 4 vCPUs (AMD EPYC).", "Our DFT code, r²SCAN DFPT Γ-point phonons, permittivity and Born charges with their ground state (28 atoms, 48 k-points, further k-points of its own for the field's response): 70 s on 16 vCPUs (AMD EPYC).", "pydefect, finite-size charge corrections, 17 runs: 2 to 6 s each on 4 vCPUs, summing to 40 s.", "Our DFT code, r²SCAN single point, 5 runs (84 atoms, 1 k-point): from 19 s (charged cell) to 93 s (spin-polarised, charged cell) on 4 vCPUs (Intel Xeon), summing to 4.4 min.", "Our DFT code, r²SCAN single point with band energies (28 atoms, 75 k-points, bands at 13 k-points): 46 s on 4 vCPUs (Intel Xeon).", "Its runs, timed or not, include those on the perfect crystal, and any on an element, but not those behind its hull of competing phases."]}}